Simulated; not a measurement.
{"formula": "CuCrO2", "space_group": "R-3m", "property": "the elastic constants, and the bulk, shear and Young's moduli", "method": {"name": "small strains, starting from the crystal as relaxed in r²SCAN+D3", "program": "our DFT code", "run_in": "r²SCAN+D3", "as_run": ["Our DFT code strained the relaxed crystal, in r²SCAN+D3."], "by_quantity": ["bulk modulus: r²SCAN+D3, Hill's mean"], "in_general": "The cell is strained slightly along each independent direction, its atoms are relaxed, and the elastic constants are read from the stresses, in the ground state's own method and magnetic order. The moduli are Hill's means for a dense polycrystal at 0 K. They say how a perfect crystal gives at first, and nothing of when it yields or breaks. Our DFT code, VASP or ABINIT gives the forces and stresses, and our own scripts fit the constants to them. Outside our DFT code they also relax the atoms, and they correct VASP's stress for its cutoff."}, "notes": ["Our DFT code strained the relaxed crystal, in r²SCAN+D3."], "caution": "Some of these results are doubtful; see the notes after them.", "structure": {"cell": {"a": 2.943, "c": 17.115}, "sites": [["Cu", "3a", 0, 0, 0], ["Cr", "3b", 0, 0, 0.5], ["O", "6c", 0, 0, 0.1071]], "relaxed_in": "r²SCAN+D3", "starting_structure": "a measured one from the Crystallography Open Database"}, "values": {"bulk_modulus_in_GPa": 176, "shear_modulus_in_GPa": 59, "Young's_modulus_in_GPa": 160}, "notes_on_the_results": {"notes": ["Elastic constants in GPa (atoms relaxed under strains of about 1%, x along a and y in the plane of a and b, averaged over magnetic domains): C₁₁ = 238, C₁₂ = 84.1, C₁₃ = 143, C₃₃ = 512, C₄₄ = 31.1, C₁₄ = −4.1.", "A polycrystal, by Hill's mean: bulk modulus 176 GPa, shear modulus 59.4 GPa, Young's modulus 160 GPa, Poisson's ratio 0.35. The crystal is so anisotropic that the mean is only a rough guide, since Reuss's and Voigt's bounds put the shear modulus between 49.9 and 68.9 GPa."]}, "run_times": {"this_calculation": ["Our DFT code, r²SCAN+D3 relaxation in a fixed cell for the elastic constants, 9 runs (16 atoms, 120 k-points, spin-polarised): from 30 s (1 step) to 1.9 min (5 steps) on 16 vCPUs (AMD EPYC), summing to 8.5 min."]}}